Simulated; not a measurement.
{"formula": "LaIrSn5", "space_group": "P4/mmm", "property": "orbital make-up of the electronic states", "method": {"name": "r²SCAN, with Löwdin's projections of the states", "program": "our DFT code", "known_error": "In our tests on 61 crystals, our DFT code and VASP agreed within 0.05 eV on a centre and 1 point on a share nine times in ten, but another choice of orbitals often changes a share by 10 to 60% of itself, and typically moves a centre by 0.1 eV, or by 0.3 for an early metal's d and 0.7 for a metal's p."}, "notes": ["Our DFT code projects the states on free atoms' orbitals, made orthogonal by Löwdin's method, and our own script averages over energy, so counts and shares are approximate.", "A shell's centre is the mean energy of the middle 80% of its filled states, over all its element's atoms, and its marks are the means around their 10% and 90% points. Its count includes its share of the bonds, so a formally empty shell has one too.", "Energies are from the Fermi level, and states are counted down to −12 eV, or −17 for La 5d, Sn 5s and Sn 5p. A shell may have gaps between its marks, so its centre is a mean and needn't be a level. Weight in a distant band can pull a mark far out, and the centre too.", "Densities of states are of both spins, and are converged to about 5%, except beside narrow peaks and in dips. Those at the Fermi level are averaged over about 0.1 eV, so beside a steep edge they take in its tail.", "The rest of the states lies in shells that aren't named, such as most elements' outer s, or in no orbital, as between the atoms. Most metals' empty p shells aren't projected on, so their neighbours' counts and shares take in part of that weight.", "The d shell of La is wide enough to take in part of the neighbours' states, so its weight in the filled states and at the Fermi level can be too high.", "The f shell of La is empty in the free atom, so its count is mixed in from other states, and its weight in the filled states and at the Fermi level depends much on the projection.", "These states are calculated without spin–orbit coupling, which would split Ir 5d and Sn 5p.", "The remaining notes are on the crystal's structure and ground state.", "r²SCAN puts grey tin, the reference for Sn, about 0.1 eV per atom too far below white tin, the metal (against the real difference in Mehl et al., arXiv:2010.07168). So a metal's formation energy can be about 0.1 eV too high for each Sn atom, as our fit to measured intermetallics also finds, with a wide scatter. That changes its energy above the hull only where elemental Sn is a competing phase."], "values": {"filled_shells": {"La 5d": {"electrons_per_atom": 2.3, "centre_eV": -3.58, "lower_mark_eV": -8.0, "upper_mark_eV": -0.9}, "La 4f": {"electrons_per_atom": 0.3, "centre_eV": -1.44, "lower_mark_eV": -4.3, "upper_mark_eV": -0.2}, "Ir 5d": {"electrons_per_atom": 8.2, "centre_eV": -3.31, "lower_mark_eV": -5.4, "upper_mark_eV": -1.5}, "Sn 5s": {"electrons_per_atom": 1.5, "centre_eV": -7.56, "lower_mark_eV": -10.2, "upper_mark_eV": -2.5}, "Sn 5p": {"electrons_per_atom": 2.4, "centre_eV": -3.56, "lower_mark_eV": -8.0, "upper_mark_eV": -0.9}}, "states_at_the_fermi_level_per_eV_per_atom": 0.51, "mean_states_per_eV_per_atom_in_ranges_from_the_fermi_level": {"−1.5 to 0 eV": 0.43, "−0.3 to 0 eV": 0.41, "0 to 0.3 eV": 0.55, "0 to 1.5 eV": 0.61}, "shares_at_the_fermi_level_percent": {"Sn 5p": 49, "Ir 5d": 15, "La 5d": 13, "Sn 5s": 13, "La 4f": 4, "the rest": 6}, "states_at_the_fermi_level_per_eV_per_atom_of_its_element": {"La 5d": 0.46, "La 4f": 0.16, "Ir 5d": 0.55, "Sn 5s": 0.093, "Sn 5p": 0.35}}, "structure": {"cell": {"a": 4.709, "c": 7.843}, "sites": [["La", "1a", 0, 0, 0], ["Ir", "1b", 0, 0, 0.5], ["Sn", "1c", 0.5, 0.5, 0], ["Sn", "4i", 0, 0.5, 0.3074]], "relaxed_in": "r²SCAN", "starting_structure": "a calculated one from the Alexandria database"}, "ground_state": {"method": "r²SCAN", "program": "our DFT code", "energy_above_hull_meV_per_atom": 112, "magnetic_order": "none"}, "notes_on_the_results": {"notes": ["Within 1.5 eV of the Fermi level the density of states, per eV and atom and averaged over about 0.1 eV, is highest (1.08) at the upper end of that range. Within 1.5 eV of the Fermi level it is lowest (0.27) at −0.45 eV."]}, "run_times": {"this_property": ["Our DFT code, r²SCAN single point with density of states (7 atoms, 320 k-points, 1,764-point k-mesh for the density of states): 45 s on 4 vCPUs (Intel Xeon)."]}}